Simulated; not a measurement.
{"defect": "Al in place of Zr", "place": "8.0 Å from the electrode's outer plane at interface 2, in the orthorhombic Hf₀.₅Zr₀.₅O₂", "stack": "orthorhombic Hf₀.₅Zr₀.₅O₂ between W(001) electrodes", "series": ["Al in place of the oxide's cation, in a stack of orthorhombic Hf₀.₅Zr₀.₅O₂ between W(001) electrodes, by its depth", "Impurities in place of the oxide's cation in the middle of the oxide, in a stack of orthorhombic Hf₀.₅Zr₀.₅O₂ between W(001) electrodes, by the element", "Al in place of the oxide's cation in the middle of the oxide, for orthorhombic Hf₀.₅Zr₀.₅O₂ between electrodes, by the electrode"], "model": "The clean cell has 258 atoms and an area of 133 Å², with sides of 11.4 and 11.7 Å. It repeats the electrode and the oxide with no vacuum, so it's a shorted capacitor with two interfaces, whose outer planes of metal are 18.3 Å apart. The electrode is 6 atomic planes of bcc W(001). It's strained by +3.0% and −1.2% in the plane, to fit the oxide, which has r²SCAN's lattice. The oxide has its exact formula, with no further oxygen for the electrode. Its interior is polarised across the layers, from interface 2 towards interface 1, and its planes of Hf and Zr alternate. From interface 1 to 2, its planes of 10 cations have 10, 20, 20, 20, 20, 18 and 12 O atoms before, between and after them. At interface 2 the electrode has drawn O outwards, so that the oxide's outer layers there are rebuilt and have O vacancies of their own. The learned potential PET-MAD annealed its faces from 2200 K, with springs that kept the electrode whole and the layers from mixing. r²SCAN took the lowest of 3 such stacks, tried 14 local disturbances on it (none of the last round lowered it by over 0.06 eV), and relaxed its atoms and period. It is one model, and a real interface has many structures.", "method": "Plane-wave PAW DFT, with waves that fade out about a cutoff of 510 eV and end at 561, a shifted 2×2×1 k-mesh and 0.2 eV of Gaussian smearing, extrapolated to none. The meta-GGA r²SCAN and the screened hybrid HSE06 each relaxed all the atoms, and the meta-GGA LAK is a single point on r²SCAN's structures. Each functional's last run had a search for lower electronic states, and a free spin unless a note says otherwise. A hybrid gives the oxide the widest gap of these, and is the least suited to the metal. The learned potential PET-MAD relaxed 13 starts at this site. r²SCAN relaxed 3 of the resulting forms, and then the lowest with its ions moved as for a higher and a lower charge. HSE06 began from r²SCAN's lowest, from any near rival of another charge, and with those moves if a level lay near the Fermi level. Before r²SCAN's lowest form was chosen, another learned potential relaxed 64 distortions of the best so far, which gave no new form to try. The lattice is the clean stack's. Every formation energy includes r²SCAN's step to a 4×4×1 mesh, which is −0.00 eV. The oxide's band edges are its bulk's in the same functional, lined up by the potential at its inner atoms. The cell is neutral, so any charge on the defect comes from the electrodes, whose Fermi level sets it. Every value is for this cell's 7.5 × 10¹³ defects per cm², with no correction to a lone defect. Inside the oxide that density favours smaller charges, lowers a positive defect's levels and raises a negative one's. No value has vibrations or temperature.", "known_errors": "Against 10 measured barriers for electrons, in stacks with stoichiometric interfaces, HSE06 was 1.34 eV off on average (42% of their size), mostly too low. That failed our check, as it did no better between like cases than predicting no change. Against 8 measured barriers for electrons, in stacks with oxidised interfaces, HSE06 was 0.80 eV off on average (25% of their size), mostly too low. That failed our check, as it did no better between like cases than predicting no change. A defect's shift of the barrier had the measured sign in 9 of 9 cases in HSE06, as a median over sites, though 7 of those medians were under 0.1 eV. No formation energy or size of a shift was checked. Where this model's barriers differ from a real gate's, a defect inside the oxide can take another charge there, and its energy differs by about its charge times that. In r²SCAN, doubling the cell's area (at one k-point) lowered the formation energies of charged defects inside the oxide by 0.07 to 0.21 eV in HfO₂ (four cases, averaging 3.5% of their mean size) and by 0.4 to 0.5 eV in SiO₂ (three, 23%). It moved two in amorphous Al₂O₃ by −0.1 and +0.7 eV, the second of which had rebuilt the small cell's glass, and two at an interface by up to 0.06 eV. A harder search, from other random starts, agreed within 0.02 eV in 22 of 23 sampled cases, and lowered one O vacancy in a glass by 1.4 eV (23%). Both used only PET-MAD. Further starts from another learned potential lowered 5 of 50 cases by over 0.1 eV, by a median of 0.4 eV (19%) and up to 4.8, and the method says whether this case had those. No search annealed, so a lower form can still be missed, above all in a glass.", "conventions": "A formation energy exchanges atoms with fcc Al and hcp Zr. A solid element has its r²SCAN structure and no spin, and a hybrid's energy for a metal is a doubtful zero. Edges and peaks count from the Fermi level, and the near atoms' places from the defect, with z rising through the oxide from interface 1 to 2. The barrier runs from the Fermi level to the oxide's conduction edge, and HSE06's is for its own relaxed stack. The bands' shift fades towards a far electrode because the two are shorted. A peak is one in the density of Kohn–Sham states on the oxide's atoms near the defect, between −5 and +2.8 eV, and isn't a charge transition level. An orbital of both spins that lay wholly on those atoms would count as two states. The defect's charge state counts from the clean site, and is inferred from the count of electrons, the spin and the electrode's gain of Bader electrons, where those agree. Other charge states are given if they were found within 0.7 eV in r²SCAN, or 0.35 in HSE06. The electrode's gain is a tenth to four fifths of the charge, since the oxide's polarisation offsets part of it, and its outer layer can take part.", "the_site_in_the_clean_stack_in_r²SCAN": [{"atom": "Zr182", "bonds_angstrom": ["O 2.04", "O 2.09", "O 2.16", "O 2.16", "O 2.19", "O 2.23", "O 2.33"], "bader_charge": 2.7}], "formation_energy_eV": {"HSE06": 1.88, "LAK": 1.75, "r²SCAN": 1.81}, "inferred_charge_state": {"HSE06": "−1", "LAK": "−1", "r²SCAN": "−1"}, "electron_barrier_of_the_clean_interface_eV": {"HSE06": 1.57, "LAK": 1.29, "r²SCAN": 1.24}, "agreement_of_the_functionals": {"formation_energy": "the same sign in all, with a spread of 0.13 eV, or 7% of its mean size"}, "relaxed_structure": {"HSE06": {"bonds_angstrom": {"Al259": {"O192": 1.92, "O172": 1.93, "O202": 1.93, "O171": 1.98, "O189": 2.04, "O159": 2.06}}, "largest_move_of_a_host_atom_angstrom": {"within 5 Å": 0.39, "beyond": 0.16}, "near_atoms_angstrom": {"Al259": [0.0, 0.0, 0.0], "O192": [-1.61, -0.67, 0.79], "O172": [0.71, -1.57, -0.87], "O202": [1.01, -0.11, 1.64], "O171": [1.53, 0.92, -0.87], "O189": [-0.64, 1.64, 1.04], "O159": [-0.87, 1.19, -1.44], "O161": [-2.14, -1.22, -1.69], "Hf212": [0.91, 1.99, 2.33], "O201": [0.39, -2.71, 1.66], "Hf209": [-2.38, 0.61, 2.19], "Hf152": [0.83, 1.82, -2.67], "Zr179": [-1.12, 3.26, -0.14], "Zr183": [3.4, 0.93, -0.14], "Hf153": [1.92, -1.63, -2.57], "O142": [0.95, -0.12, -3.47], "Hf213": [2.18, -1.65, 2.41]}}, "r²SCAN": {"bonds_angstrom": {"Al259": {"O172": 1.92, "O192": 1.92, "O202": 1.93, "O171": 1.98, "O189": 2.04, "O159": 2.08}}, "largest_move_of_a_host_atom_angstrom": {"within 5 Å": 0.39, "beyond": 0.17}}}, "electrons": {"HSE06": {"oxide_edges_nearest_the_defect_in_the_clean_stack_eV": {"valence": -4.18, "conduction": 1.39}, "those_edges_as_the_layer_of_defects_shifts_them_eV": {"valence": -4.05, "conduction": 1.51}, "peaks_that_it_adds_in_that_gap": "none found", "bader_electrons_gained_by_the_electrode": -0.23, "bader_charges": {"Al259": 2.59, "O192": -1.45, "O172": -1.46, "O202": -1.47, "O171": -1.44, "O189": -1.43, "O159": -1.46}, "their_changes_from_the_clean_stack": {"O192": -0.08, "O172": -0.1, "O202": -0.09, "O171": -0.07, "O189": -0.05, "O159": -0.07}, "spin_on_the_near_atoms_muB": 0.0, "shift_of_the_oxide's_bands_eV_by_distance_from_that_interface": {"4 Å": 0.05, "7 Å": 0.11, "10 Å": 0.17, "12 Å": 0.14, "14 Å": 0.11}}, "LAK": {"oxide_edges_nearest_the_defect_in_the_clean_stack_eV": {"valence": -3.5, "conduction": 1.08}, "those_edges_as_the_layer_of_defects_shifts_them_eV": {"valence": -3.37, "conduction": 1.2}, "peaks_that_it_adds_in_that_gap": "none found", "bader_electrons_gained_by_the_electrode": -0.23, "bader_charges": {"Al259": 2.6, "O172": -1.47, "O192": -1.46, "O202": -1.47, "O171": -1.43, "O189": -1.43, "O159": -1.46}, "their_changes_from_the_clean_stack": {"O172": -0.1, "O192": -0.09, "O202": -0.09, "O171": -0.07, "O189": -0.05, "O159": -0.07}, "spin_on_the_near_atoms_muB": 0.0, "shift_of_the_oxide's_bands_eV_by_distance_from_that_interface": {"4 Å": 0.04, "7 Å": 0.11, "10 Å": 0.16, "12 Å": 0.13, "14 Å": 0.1}}, "r²SCAN": {"oxide_edges_nearest_the_defect_in_the_clean_stack_eV": {"valence": -3.41, "conduction": 1.04}, "those_edges_as_the_layer_of_defects_shifts_them_eV": {"valence": -3.29, "conduction": 1.16}, "peaks_that_it_adds_in_that_gap": "none found", "bader_electrons_gained_by_the_electrode": -0.22, "bader_charges": {"Al259": 2.6, "O172": -1.45, "O192": -1.44, "O202": -1.45, "O171": -1.42, "O189": -1.41, "O159": -1.44}, "their_changes_from_the_clean_stack": {"O172": -0.11, "O192": -0.09, "O202": -0.1, "O171": -0.07, "O189": -0.05, "O159": -0.07}, "spin_on_the_near_atoms_muB": 0.0, "shift_of_the_oxide's_bands_eV_by_distance_from_that_interface": {"4 Å": 0.04, "7 Å": 0.1, "10 Å": 0.16, "12 Å": 0.13, "14 Å": 0.1}}}, "run_times": ["search of the defect's forms with the learned potential PET-MAD (258 atoms): 180 s on 16 vCPUs (AMD EPYC).", "relaxation with r²SCAN (258 atoms): 137 s on 16 vCPUs (AMD EPYC).", "single point with r²SCAN, 3 runs (258 atoms): 420 to 1,340 s each on 32 vCPUs (AMD EPYC).", "relaxation with r²SCAN, 5 runs (258 atoms): 943 to 1,674 s each on 32 vCPUs (AMD EPYC 9755).", "relaxations with a learned potential, and not DFT (258 atoms): 9 s on one shared H100.", "single point with r²SCAN (258 atoms): 20 s on one H100.", "single point with HSE06, 2 runs (258 atoms): 244 to 273 s each on one H100.", "relaxation with HSE06 (258 atoms): 38 s on one H200.", "single point with HSE06 (258 atoms): 208 s on one H200.", "relaxation with HSE06 (258 atoms): 57 s on one H100.", "single point with LAK (258 atoms): 1,555 s on 32 vCPUs (AMD EPYC).", "single point with LAK (258 atoms): 71 s on one H100."]}